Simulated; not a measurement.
{"formula": "MgHfZnIn", "space_group": "Pmmm", "property": "plasma frequency and Fermi velocity", "method": {"name": "r²SCAN", "program": "The DFT code and BoltzTraP2 26.3.1", "known_error": "In our tests on 28 metals, its plasma frequencies missed the measured ones by 13% in the median and were mostly too high, most of all in the magnets Fe and FeSn, at 1.7 and 2.6 times the measured."}, "notes": ["BoltzTraP2 interpolated the bands from 432 irreducible k-points. The sums over the Fermi surface are at 300 K, without spin–orbit coupling. The plasma frequency is Drude's, unscreened. All electrons are taken to have one mean free path λ, which isn't calculated. Correlations that make electrons heavier are left out."], "values": {"plasma_frequency_eV": 4.66, "rms_fermi_velocity_1e5_m_per_s": 7.1, "resistivity_times_mean_free_path_1e-16_ohm_m2": 17.2, "lowest_plasma_frequency_eV": 4.5, "highest_plasma_frequency_eV": 4.82, "resistivity_times_mean_free_path_along_best_axis_1e-16_ohm_m2": 16.3, "resistivity_times_mean_free_path_along_worst_axis_1e-16_ohm_m2": 18.4}, "structure": {"cell": {"a": 4.134, "b": 4.313, "c": 4.303}, "sites": [["Mg", "1a", 0, 0, 0], ["Hf", "1g", 0, 0.5, 0.5], ["Zn", "1f", 0.5, 0.5, 0], ["In", "1d", 0.5, 0, 0.5]], "relaxed_in": "r²SCAN", "starting_structure": "a calculated one from the Alexandria database"}, "ground_state": {"method": "r²SCAN", "program": "dft", "energy_above_hull_meV_per_atom": 30, "magnetic_order": "none"}, "notes_on_the_results": {"notes": ["The plasma frequency is 4.82 eV along a, 4.66 along c and 4.50 along b, with a root mean square of 4.66. On their own k-mesh, these sums have 0.32 states per eV and atom at the Fermi level.", "The resistivity times λ is 16.3 × 10⁻¹⁶ Ω m² along c, 17.0 along a and 18.4 along b, with a harmonic mean of 17.2."]}, "run_times": {"this_property": ["r²SCAN single point with band energies, 3 runs (4 atoms, 588 k-points): from 13 s (bands at 175 k-points) to 16 s (bands at 320 k-points) on 4 vCPUs (AMD EPYC), summing to 44 s.", "BoltzTraP2, band interpolation and Boltzmann transport, 2 runs (4 atoms, 4 bands): 10 s (175 irreducible k-points) and 10 s (432 irreducible k-points) on 4 vCPUs (AMD EPYC).", "Together these used 4.3 vCPU-minutes."]}}